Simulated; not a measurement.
{"material": "amorphous SiO₂/largely crystalline HfO₂ with an oxide layer of 75% La and 25% Tl", "family": "dipole layers between amorphous silica and largely crystalline hafnia", "design": {"dopant": "Tl", "codopant": "La", "share": 75}, "added_cations_1e14_per_cm2": {"La": 5.44, "Tl": 1.81}, "method": "Learned potentials made this structure. NEP89 quenched the two films, and PET-MAD relaxed them, and then, with every mass set to 25 u, melted the middle of the stack at 5000 K, held it at 3200 K for 4.5 ps, cooled it to 1400 K in 9 ps and then to 100 K, and relaxed it. r²SCAN at 500 eV (PAW, Γ point, dipole correction) then relaxed it for up to 12 steps, towards 0.12 eV/Å. Atoms tagged 0 stayed where the potentials put them, and those tagged 2 moved as one body. The undoped stacks' and crystalline oxides' values were calculated beforehand in the DFT code, with the same PAW files. A threshold shift is the vacuum step of a blank, which is the same stack with a layer of HfO₂, less this stack's.", "check_against_measurements": "This method missed its check: for six elements, differences between mean shifts were 0.32 V off, where 0.25 was allowed and predicting no change gives 0.44. That supports a large change's direction, and not its size. The other quantities are unchecked. No measured shift was compared for Tl.", "limits": "There is no silicon channel, gate metal or fixed charge, and the layer was put at the interface by hand. The potentials have no explicit long-range electrostatics. PET-MAD's energies favour large dipoles more than r²SCAN's do, so it probably exaggerates differences between layers. The slab's free faces can set its gap. The melt's height is fixed by an assumed volume for each oxide, which the added thickness mostly repeats.", "note": "This is one small glass. Its step scatters from glass to glass by 0.6 to 1.2 V, depending on the layer, so only the mean of many is a prediction. A state's shares are as the DFT code divides it among the atoms, and another division would give other shares.", "zero_of_the_shifts": "The blank only adds HfO₂ to HfO₂, which should shift nothing, yet its vacuum step lies 0.26 ± 0.05 V from that of the stack with no layer, for an unknown cause. So the zero of these shifts is unsure by about that much, and those from the blank were mostly more negative than the measured ones.", "threshold_shift_of_all_cells_V": {"mean": -0.825, "standard_error": 0.069, "cells": 127, "mean_from_the_stack_with_no_layer": -0.556}, "r2SCAN": {"vacuum_step_hafnia_less_silica_eV": -1.028, "slab_gap_eV": 3.622, "highest_filled_state_shares": {"Si": 0.03, "O": 0.66, "Hf": 0.0, "La": 0.01, "Tl": 0.29}, "lowest_empty_state_shares": {"Si": 0.02, "O": 0.36, "Hf": 0.02, "La": 0.24, "Tl": 0.36}, "threshold_shift_V": -1.054, "largest_force_left_eV_per_angstrom": 0.079, "dopants": {"La": {"effective_coordination_number": 4.66, "oxygen_bond_angstrom": 2.382, "share_of_its_oxygens_on_Si": 0.5, "share_of_its_oxygens_on_Hf": 0.59}, "Tl": {"effective_coordination_number": 4.44, "oxygen_bond_angstrom": 2.752, "share_of_its_oxygens_on_Si": 1.0, "share_of_its_oxygens_on_Hf": 0.0}}, "Si_O_Si_bridges": 42, "oxygens_on_one_Si": 12, "O_O_bonds": 0}, "structure_from_the_learned_potentials": {"cell_angstrom": [10.5, 10.5, 29.0], "elements": "Si Si Si O O Si O Si O O O O O Si O Si O Si O O O Si O O Si O O O O O Si Si Si O Si Si O Si O O O O Si O Si O O O O O Si Si O O O Si Si O O O Si O O Si O O O O O O O O Hf O O O Hf O O O O O O O O O O O Hf Hf O O O O Hf O Hf Hf Hf Hf Hf O O O O Hf O Hf O Hf Hf O O O O Hf O O Hf O Hf Hf Hf O O Hf Hf O Hf Hf O O O O Hf O O O O O O O O O La O La O O O O Tl La O Tl La O La O O O La", "tags": "100000100111101010100010000011111100110000011010001111111110111101101000122212212212222111111221112121211212122211211122211221112212212111221221111111111111111111", "positions_angstrom": [[6.769, 5.968, 12.705], [4.351, 6.326, 8.592], [2.448, 8.462, 7.744], [2.838, 4.144, 5.903], [7.627, 9.33, 5.046], [5.653, 1.527, 7.493], [5.191, 0.728, 8.81], [7.677, 0.293, 5.74], [6.146, 0.677, 6.174], [8.076, 4.992, 16.929], [8.681, 9.488, 13.516], [3.872, 6.337, 10.137], [3.828, 9.968, 10.782], [7.079, 5.138, 5.846], [9.327, 3.07, 15.684], [1.261, 4.443, 6.153], [1.405, 3.651, 10.297], [0.442, 7.311, 6.094], [7.645, 9.783, 11.152], [1.574, 8.473, 6.36], [0.241, 3.421, 5.352], [9.214, 2.897, 5.668], [9.613, 6.365, 11.797], [8.537, 1.519, 5.009], [8.112, 7.9, 5.676], [5.745, 7.101, 8.434], [7.882, 7.853, 7.297], [10.353, 6.924, 7.545], [9.469, 4.365, 9.844], [2.608, 1.993, 12.258], [0.142, 7.57, 9.034], [9.076, 10.015, 10.362], [8.749, 5.573, 10.746], [0.699, 6.196, 9.738], [7.291, 6.694, 8.286], [4.309, 4.074, 6.582], [0.857, 9.729, 13.76], [10.028, 10.355, 13.122], [3.362, 9.729, 8.091], [4.557, 2.524, 6.894], [8.149, 4.062, 5.284], [8.451, 0.153, 7.158], [8.473, 1.536, 8.026], [9.552, 8.684, 9.568], [3.739, 0.202, 9.38], [7.405, 5.312, 7.438], [1.449, 8.499, 9.002], [3.285, 7.091, 7.658], [7.002, 2.208, 8.096], [9.685, 7.836, 5.241], [7.281, 9.188, 12.671], [2.947, 6.619, 14.199], [8.084, 6.575, 9.643], [3.311, 8.19, 14.132], [2.725, 5.938, 12.597], [3.862, 5.491, 11.506], [2.653, 2.716, 10.826], [8.896, 0.924, 9.492], [2.43, 4.24, 19.914], [4.376, 4.826, 8.016], [10.373, 1.995, 15.069], [1.476, 6.494, 14.917], [7.471, 4.961, 11.573], [0.526, 4.618, 9.331], [0.984, 4.418, 7.773], [2.943, 1.649, 9.608], [6.076, 9.938, 13.452], [9.368, 2.627, 7.266], [7.13, 5.538, 14.19], [7.318, 6.586, 5.111], [1.026, 5.926, 5.516], [5.529, 4.662, 5.656], [0.689, 9.582, 19.874], [3.846, 6.303, 22.168], [6.334, 1.057, 23.927], [3.846, 9.802, 22.17], [6.608, 2.974, 19.794], [6.376, 6.303, 21.97], [1.129, 6.299, 21.992], [5.046, 4.442, 20.286], [6.333, 4.554, 23.925], [3.534, 1.049, 23.988], [8.306, 10.392, 19.292], [8.773, 8.051, 23.991], [1.088, 4.55, 23.948], [6.333, 8.059, 23.92], [9.103, 2.796, 22.176], [7.859, 1.005, 16.668], [6.602, 9.742, 19.787], [3.817, 4.261, 18.226], [4.987, 8.193, 20.271], [10.336, 4.846, 20.394], [2.762, 10.086, 17.147], [6.375, 9.81, 21.966], [2.385, 6.3, 23.571], [7.43, 7.607, 19.352], [1.444, 6.024, 19.622], [7.437, 3.087, 16.682], [10.221, 1.048, 22.471], [9.415, 0.987, 18.019], [7.626, 9.801, 23.555], [6.084, 2.576, 15.254], [1.13, 9.801, 21.99], [3.37, 3.441, 16.44], [2.205, 5.536, 17.829], [2.385, 2.798, 23.571], [4.038, 5.663, 14.872], [10.218, 4.548, 22.473], [10.321, 6.349, 18.377], [7.626, 6.301, 23.558], [2.385, 9.8, 23.572], [9.102, 9.799, 22.174], [10.181, 7.907, 20.437], [5.714, 1.076, 20.234], [6.378, 2.799, 21.968], [1.709, 2.293, 19.844], [1.319, 2.744, 15.136], [7.477, 4.958, 19.874], [7.626, 2.797, 23.557], [3.533, 8.05, 23.987], [4.964, 4.552, 22.452], [2.339, 1.652, 16.687], [5.859, 6.328, 19.757], [1.13, 2.794, 21.989], [3.849, 2.801, 22.172], [8.965, 6.282, 19.811], [3.573, 9.473, 18.828], [3.244, 2.198, 18.52], [4.963, 8.054, 22.449], [4.966, 1.052, 22.451], [0.017, 1.025, 20.289], [1.089, 8.052, 23.948], [8.772, 4.547, 23.989], [5.035, 5.986, 18.045], [10.219, 8.05, 22.473], [8.244, 2.614, 18.65], [5.483, 9.726, 18.083], [0.013, 9.699, 18.057], [1.09, 1.052, 23.948], [8.776, 1.047, 23.99], [0.706, 2.288, 18.097], [9.103, 6.3, 22.179], [3.532, 4.552, 23.986], [2.181, 8.082, 19.37], [0.152, 5.117, 16.423], [10.169, 10.388, 11.499], [7.278, 6.759, 16.06], [9.428, 7.234, 15.876], [9.85, 1.399, 13.644], [5.22, 5.641, 12.346], [0.162, 0.749, 16.105], [0.231, 4.82, 13.031], [3.18, 10.17, 12.973], [3.639, 1.083, 15.067], [6.608, 2.181, 11.016], [5.766, 0.352, 15.742], [3.821, 3.892, 11.106], [4.035, 3.452, 14.302], [2.463, 0.241, 19.871], [5.785, 3.243, 17.994], [6.996, 7.586, 12.542], [0.703, 8.693, 15.923]]}, "structure_after_r2SCAN": {"cell_angstrom": [10.5, 10.5, 29.0], "elements": "Si Si Si O O Si O Si O O O O O Si O Si O Si O O O Si O O Si O O O O O Si Si Si O Si Si O Si O O O O Si O Si O O O O O Si Si O O O Si Si O O O Si O O Si O O O O O O O O Hf O O O Hf O O O O O O O O O O O Hf Hf O O O O Hf O Hf Hf Hf Hf Hf O O O O Hf O Hf O Hf Hf O O O O Hf O O Hf O Hf Hf Hf O O Hf Hf O Hf Hf O O O O Hf O O O O O O O O O La O La O O O O Tl La O Tl La O La O O O La", "tags": "100000100111101010100010000011111100110000011010001111111110111101101000122212212212222111111221112121211212122211211122211221112212212111221221111111111111111111", "positions_angstrom": [[6.732, 5.786, 12.625], [4.351, 6.326, 8.592], [2.448, 8.462, 7.744], [2.838, 4.144, 5.903], [7.627, 9.33, 5.046], [5.653, 1.527, 7.493], [5.196, 0.735, 8.811], [7.677, 0.293, 5.74], [6.146, 0.677, 6.174], [8.048, 4.389, 16.998], [8.683, 9.124, 13.32], [3.872, 6.273, 10.134], [3.93, 9.882, 10.733], [7.079, 5.138, 5.846], [9.316, 2.548, 15.644], [1.261, 4.443, 6.153], [1.392, 3.568, 10.288], [0.442, 7.311, 6.094], [7.606, 9.672, 11.036], [1.574, 8.473, 6.36], [0.241, 3.421, 5.352], [9.214, 2.897, 5.668], [9.601, 6.167, 11.798], [8.537, 1.519, 5.009], [8.112, 7.9, 5.676], [5.745, 7.101, 8.434], [7.882, 7.853, 7.297], [10.353, 6.924, 7.545], [9.467, 4.289, 9.773], [2.668, 1.876, 12.202], [0.156, 7.524, 9.032], [9.038, 9.935, 10.265], [8.717, 5.449, 10.711], [0.695, 6.15, 9.74], [7.291, 6.694, 8.286], [4.309, 4.074, 6.582], [0.844, 9.34, 13.558], [10.017, 10.012, 12.972], [3.362, 9.729, 8.091], [4.557, 2.524, 6.894], [8.149, 4.062, 5.284], [8.451, 0.153, 7.158], [8.473, 1.536, 8.026], [9.514, 8.615, 9.464], [3.763, 0.159, 9.37], [7.405, 5.312, 7.438], [1.46, 8.462, 9.015], [3.285, 7.091, 7.658], [7.002, 2.208, 8.096], [9.685, 7.836, 5.241], [7.259, 8.933, 12.499], [2.902, 6.166, 14.064], [8.071, 6.504, 9.646], [3.258, 7.738, 14.024], [2.665, 5.586, 12.46], [3.868, 5.277, 11.405], [2.65, 2.598, 10.769], [8.881, 0.894, 9.48], [2.415, 3.432, 19.806], [4.376, 4.826, 8.016], [10.353, 1.487, 15.01], [1.427, 6.016, 14.767], [7.452, 4.771, 11.504], [0.528, 4.569, 9.33], [0.984, 4.418, 7.773], [2.86, 1.522, 9.556], [6.06, 9.632, 13.327], [9.368, 2.627, 7.266], [7.077, 5.446, 14.13], [7.318, 6.586, 5.111], [1.026, 5.926, 5.516], [5.529, 4.662, 5.656], [0.674, 8.734, 19.704], [3.836, 5.417, 22.012], [6.323, 0.17, 23.771], [3.836, 8.916, 22.014], [6.588, 2.115, 19.67], [6.365, 5.417, 21.815], [1.118, 5.413, 21.836], [5.023, 3.583, 20.138], [6.322, 3.668, 23.769], [3.524, 0.163, 23.832], [8.239, 9.57, 19.071], [8.763, 7.164, 23.835], [1.078, 3.663, 23.792], [6.323, 7.173, 23.765], [9.092, 1.91, 22.02], [7.874, 0.379, 16.517], [6.567, 8.883, 19.619], [3.822, 3.48, 18.147], [4.997, 7.32, 20.128], [10.325, 3.97, 20.242], [2.75, 9.421, 16.974], [6.365, 8.924, 21.811], [2.375, 5.414, 23.415], [7.429, 6.724, 19.126], [1.436, 5.221, 19.502], [7.455, 2.485, 16.618], [10.21, 0.161, 22.315], [9.406, 0.26, 17.916], [7.616, 8.915, 23.399], [6.134, 2.078, 15.138], [1.119, 8.915, 21.834], [3.413, 2.742, 16.333], [2.24, 4.772, 17.729], [2.374, 1.912, 23.415], [3.919, 5.144, 14.748], [10.207, 3.661, 22.317], [10.35, 5.512, 18.259], [7.616, 5.414, 23.402], [2.374, 8.914, 23.416], [9.092, 8.912, 22.018], [10.194, 7.022, 20.271], [5.654, 0.185, 20.077], [6.367, 1.913, 21.812], [1.688, 1.481, 19.715], [1.289, 2.238, 15.088], [7.451, 4.075, 19.813], [7.615, 1.911, 23.401], [3.523, 7.164, 23.831], [4.954, 3.666, 22.296], [2.326, 1.006, 16.546], [5.867, 5.473, 19.635], [1.12, 1.908, 21.833], [3.838, 1.915, 22.016], [8.951, 5.367, 19.633], [3.544, 8.716, 18.615], [3.232, 1.417, 18.377], [4.953, 7.168, 22.293], [4.955, 0.166, 22.295], [-0.016, 0.173, 20.139], [1.079, 7.165, 23.792], [8.762, 3.661, 23.833], [5.07, 5.153, 17.913], [10.208, 7.164, 22.317], [8.258, 1.857, 18.578], [5.481, 8.87, 17.887], [0.023, 8.984, 17.89], [1.079, 0.166, 23.792], [8.765, 0.16, 23.834], [0.695, 1.533, 17.995], [9.093, 5.413, 22.023], [3.522, 3.665, 23.83], [2.183, 7.304, 19.168], [0.204, 4.546, 16.25], [10.174, 10.213, 11.372], [7.301, 6.287, 16.242], [9.465, 6.705, 15.883], [9.809, 1.019, 13.559], [5.187, 5.426, 12.289], [0.136, 0.171, 15.95], [0.161, 4.477, 12.891], [3.156, 9.768, 12.871], [3.607, 0.504, 14.893], [6.576, 2.014, 11.06], [5.777, -0.191, 15.628], [3.872, 3.723, 10.884], [4.058, 2.958, 14.208], [2.436, -0.565, 19.716], [5.779, 2.4, 17.88], [6.938, 7.366, 12.25], [0.695, 8.167, 15.691]]}, "run_times": ["melt and quench of 2 cells with the learned potential PET-MAD, 64 runs (162 atoms): 4,202 to 8,250 s each on 4 vCPUs (AMD EPYC).", "r²SCAN relaxation, 127 runs (162 atoms): 141 to 1,299 s each on 16 vCPUs (AMD EPYC, Intel Xeon).", "HSE06 single point, 4 runs (162 atoms): 503 to 770 s each on 16 vCPUs (AMD EPYC, Intel Xeon)."]}